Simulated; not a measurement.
{"formula": "TaO(AsO4)", "space_group": "Pnma", "property": "phonon spectrum", "method": {"name": "harmonic phonons by finite displacements in r²SCAN", "program": "Our DFT code for the forces and phonopy 4.13 for the dynamical matrices, with our own scripts for the force constants, their interpolation and the sums", "known_error": "In our tests of r²SCAN, 11 of 136 crystals with a measured structure had an imaginary mode, and in 7 crystals whose lowest mode was at 20i to 73i cm⁻¹, VASP's lay within 9 cm⁻¹ of it. Those tests had phonopy's usual interpolation, and not this one, which hasn't been tested against measurement. It's least sure for the softest sound waves, which it can make too stiff or too soft, above all in layers, chains or molecules."}, "notes": ["The force constants are from frozen waves at 8 distinct wavevectors, on a superlattice that is at least 11 Å across.", "The LO–TO splitting is from Born charges and ε∞ found by perturbation theory in our DFT code with r²SCAN.", "The optical frequencies at Γ are without the shift of the longitudinal modes.", "The zone's boundary is listed only where a wave doubles the cell.", "A negative frequency is an imaginary one.", "Wavevectors q are in the reciprocal axes of the conventional cell.", "The values leave out spin–orbit coupling.", "The remaining notes are on the crystal's structure and ground state.", "In a wide-gap oxide of Ti, V, Nb, Ta, Mo or W, the gap in r²SCAN is typically 0 to 15% below the measured edge of absorption, by our tests."], "caution": "Some of these results are doubtful; see the notes after them.", "values": {"has_imaginary_modes": true, "most_imaginary_frequency_cm-1": -72, "most_imaginary_at": "q = (1/2, 0, 1/2)", "highest_frequency_cm-1": 1082, "optical_frequencies_at_gamma_cm-1": [-66, -62, 37, 38, 49, 70, 89, 92, 102, 118, 124, 127, 147, 159, 165, 168, 172, 185, 190, 191, 194, 195, 217, 218, 218, 219, 225, 234, 239, 244, 249, 255, 260, 260, 268, 271, 279, 292, 307, 312, 313, 317, 322, 327, 331, 340, 343, 366, 390, 393, 399, 401, 402, 407, 407, 409, 411, 417, 434, 436, 452, 633, 634, 746, 765, 829, 830, 852, 856, 856, 857, 859, 859, 868, 993, 996, 998, 1032, 1052, 1074, 1080], "highest_longitudinal_frequency_at_gamma_cm-1": 1082, "frequencies_at_zone_boundary_cm-1": {"q = (1/2, 0, 1/2)": [-72, -72, 20, 20, 59, 59, 80, 80, 89, 89, 90, 90, 92, 92, 147, 147, 151, 151, 170, 170, 174, 174, 206, 206, 209, 209, 213, 213, 223, 223, 249, 249, 256, 256, 259, 259, 273, 273, 284, 284, 291, 291, 305, 305, 334, 334, 335, 335, 346, 346, 380, 380, 393, 393, 398, 398, 403, 403, 412, 412, 438, 438, 449, 449, 635, 635, 787, 787, 840, 840, 854, 854, 856, 856, 859, 859, 991, 991, 995, 995, 1059, 1059, 1067, 1067], "q = (0, 0, 1/2)": [-70, -70, 48, 48, 50, 50, 62, 62, 86, 86, 92, 92, 94, 94, 142, 142, 155, 155, 165, 165, 190, 190, 191, 191, 200, 200, 232, 232, 241, 241, 245, 245, 246, 246, 260, 260, 260, 260, 288, 288, 292, 292, 311, 311, 324, 324, 346, 346, 346, 346, 379, 379, 384, 384, 396, 396, 404, 404, 415, 415, 438, 438, 449, 449, 635, 635, 796, 796, 830, 830, 856, 856, 856, 856, 859, 859, 991, 991, 996, 996, 1059, 1059, 1067, 1067], "q = (1/2, 0, 0)": [-64, -64, 37, 37, 42, 42, 68, 68, 69, 69, 92, 92, 110, 110, 133, 133, 163, 163, 175, 175, 178, 178, 199, 199, 202, 202, 220, 220, 229, 229, 241, 241, 244, 244, 261, 261, 276, 276, 276, 276, 306, 306, 307, 307, 327, 327, 338, 338, 349, 349, 393, 393, 394, 394, 407, 407, 409, 409, 409, 409, 415, 415, 453, 453, 634, 634, 766, 766, 838, 838, 856, 856, 859, 859, 865, 865, 994, 994, 1005, 1005, 1043, 1043, 1079, 1079], "q = (0, 1/2, 1/2)": [23, 23, 59, 59, 68, 68, 81, 81, 113, 113, 137, 137, 142, 142, 157, 157, 172, 172, 184, 184, 196, 196, 197, 197, 210, 210, 214, 214, 233, 233, 233, 233, 251, 251, 253, 253, 272, 272, 273, 273, 299, 299, 313, 313, 313, 313, 344, 344, 346, 346, 353, 353, 389, 389, 394, 394, 411, 411, 414, 414, 443, 443, 448, 448, 718, 718, 719, 719, 830, 830, 846, 846, 865, 865, 870, 870, 993, 993, 994, 994, 1066, 1066, 1066, 1066], "q = (0, 1/2, 0)": [46, 46, 55, 55, 78, 78, 91, 91, 108, 108, 126, 126, 145, 145, 151, 151, 164, 164, 179, 179, 188, 188, 205, 205, 216, 216, 227, 227, 241, 241, 244, 244, 261, 261, 264, 264, 271, 271, 274, 274, 282, 282, 312, 312, 325, 325, 332, 332, 352, 352, 354, 354, 390, 390, 396, 396, 424, 424, 424, 424, 432, 432, 433, 433, 719, 719, 746, 746, 830, 830, 846, 846, 865, 865, 870, 870, 994, 994, 996, 996, 1067, 1067, 1069, 1069], "q = (1/2, 1/2, 0)": [51, 51, 51, 51, 84, 84, 84, 84, 113, 113, 113, 113, 149, 149, 149, 149, 170, 170, 170, 170, 191, 191, 191, 191, 228, 228, 228, 228, 250, 250, 250, 250, 254, 254, 254, 254, 269, 269, 269, 269, 306, 306, 306, 306, 327, 327, 327, 327, 351, 351, 351, 351, 392, 392, 392, 392, 426, 426, 426, 426, 432, 432, 432, 432, 730, 730, 730, 730, 840, 840, 840, 840, 867, 867, 867, 867, 995, 995, 995, 995, 1068, 1068, 1068, 1068], "q = (1/2, 1/2, 1/2)": [59, 59, 59, 59, 72, 72, 72, 72, 114, 114, 114, 114, 149, 149, 149, 149, 182, 182, 182, 182, 196, 196, 196, 196, 212, 212, 212, 212, 235, 235, 235, 235, 256, 256, 256, 256, 269, 269, 269, 269, 308, 308, 308, 308, 331, 331, 331, 331, 346, 346, 346, 346, 388, 388, 388, 388, 419, 419, 419, 419, 444, 444, 444, 444, 718, 718, 718, 718, 839, 839, 839, 839, 867, 867, 867, 867, 993, 993, 993, 993, 1066, 1066, 1066, 1066]}, "dispersion_cm-1": {"(ζ, 0, 0)": {"ζ = 0": [-66, -62, 0, 0, 0, 37, 38, 49, 70, 89, 92, 102, 118, 124, 127, 147, 159, 165, 168, 172, 185, 190, 194, 195, 206, 217, 218, 218, 219, 225, 234, 239, 244, 255, 256, 260, 268, 271, 279, 292, 298, 307, 312, 317, 322, 327, 331, 340, 343, 350, 390, 391, 393, 399, 402, 404, 407, 407, 409, 411, 417, 434, 436, 458, 633, 634, 765, 767, 829, 852, 856, 856, 857, 859, 859, 868, 993, 996, 998, 1015, 1032, 1052, 1074, 1082], "ζ = 1/4*": [-66, -63, 18, 19, 45, 47, 47, 52, 62, 87, 92, 97, 106, 122, 132, 146, 154, 167, 169, 173, 184, 188, 191, 197, 206, 207, 219, 221, 224, 226, 235, 240, 252, 256, 257, 257, 258, 278, 281, 284, 303, 303, 306, 320, 322, 330, 330, 341, 346, 350, 391, 392, 393, 397, 403, 404, 408, 409, 409, 410, 415, 424, 446, 457, 633, 634, 765, 766, 831, 846, 856, 857, 859, 859, 861, 867, 994, 995, 1000, 1011, 1036, 1050, 1075, 1081], "ζ = 1/2": [-64, -64, 37, 37, 42, 42, 68, 68, 69, 69, 92, 92, 110, 110, 133, 133, 163, 163, 175, 175, 178, 178, 199, 199, 202, 202, 220, 220, 229, 229, 241, 241, 244, 244, 261, 261, 276, 276, 276, 276, 306, 306, 307, 307, 327, 327, 338, 338, 349, 349, 393, 393, 394, 394, 407, 407, 409, 409, 409, 409, 415, 415, 453, 453, 634, 634, 766, 766, 838, 838, 856, 856, 859, 859, 865, 865, 994, 994, 1005, 1005, 1043, 1043, 1079, 1079]}, "(0, ζ, 0)": {"ζ = 0": [-66, -62, 0, 0, 0, 37, 38, 49, 70, 89, 92, 102, 118, 124, 127, 147, 159, 168, 172, 185, 190, 191, 191, 195, 217, 218, 218, 219, 225, 234, 238, 244, 249, 255, 260, 260, 268, 271, 279, 287, 292, 307, 312, 313, 317, 322, 327, 331, 340, 343, 366, 393, 399, 401, 402, 406, 407, 407, 409, 411, 417, 434, 436, 452, 633, 747, 753, 765, 829, 830, 852, 856, 856, 857, 859, 868, 993, 996, 998, 1018, 1032, 1052, 1074, 1080], "ζ = 1/4*": [-19, 27, 49, 56, 70, 71, 86, 87, 91, 93, 94, 117, 123, 129, 138, 139, 169, 183, 185, 187, 187, 191, 195, 196, 212, 213, 220, 226, 230, 238, 240, 244, 251, 254, 258, 260, 267, 268, 278, 279, 296, 298, 313, 314, 316, 325, 330, 331, 341, 342, 366, 375, 385, 387, 406, 407, 414, 416, 419, 421, 422, 432, 436, 446, 670, 748, 748, 752, 829, 830, 844, 852, 858, 864, 865, 867, 992, 995, 997, 1006, 1049, 1057, 1074, 1076], "ζ = 1/2": [46, 46, 55, 55, 78, 78, 91, 91, 108, 108, 126, 126, 145, 145, 151, 151, 164, 164, 179, 179, 188, 188, 205, 205, 216, 216, 227, 227, 241, 241, 244, 244, 261, 261, 264, 264, 271, 271, 274, 274, 282, 282, 312, 312, 325, 325, 332, 332, 352, 352, 354, 354, 390, 390, 396, 396, 424, 424, 424, 424, 432, 432, 433, 433, 719, 719, 746, 746, 830, 830, 846, 846, 865, 865, 870, 870, 994, 994, 996, 996, 1067, 1067, 1069, 1069]}, "(0, 0, ζ)": {"ζ = 0": [-66, -62, 0, 0, 0, 37, 38, 49, 70, 89, 92, 102, 118, 124, 127, 149, 159, 165, 168, 172, 190, 191, 194, 195, 197, 217, 218, 218, 225, 234, 237, 239, 244, 249, 260, 260, 268, 271, 278, 292, 307, 312, 312, 313, 322, 327, 331, 336, 340, 343, 366, 390, 393, 399, 401, 407, 407, 409, 411, 417, 422, 435, 436, 452, 633, 634, 747, 829, 830, 831, 856, 856, 857, 859, 859, 868, 993, 996, 996, 1009, 1032, 1052, 1076, 1080], "ζ = 1/4*": [-68, -64, -17, -15, 40, 46, 66, 68, 87, 89, 90, 92, 96, 119, 130, 133, 159, 163, 175, 176, 184, 185, 188, 193, 209, 212, 218, 225, 230, 234, 241, 249, 250, 251, 253, 260, 267, 271, 276, 283, 303, 304, 313, 316, 317, 324, 341, 343, 343, 344, 372, 383, 392, 392, 398, 399, 402, 409, 413, 413, 431, 438, 445, 451, 634, 635, 766, 820, 829, 831, 856, 856, 856, 859, 859, 861, 991, 994, 996, 1003, 1044, 1054, 1073, 1076], "ζ = 5/12*": [-72, -67, 33, 34, 51, 62, 64, 72, 72, 91, 92, 92, 93, 103, 129, 149, 155, 155, 166, 170, 182, 189, 192, 194, 198, 207, 227, 234, 235, 236, 245, 246, 250, 251, 257, 259, 260, 262, 285, 287, 293, 294, 312, 312, 323, 325, 346, 346, 346, 346, 378, 379, 383, 389, 395, 398, 401, 406, 415, 415, 437, 439, 449, 450, 635, 635, 786, 805, 829, 830, 856, 856, 856, 857, 859, 859, 990, 993, 995, 998, 1055, 1059, 1069, 1069], "ζ = 1/2": [-70, -70, 48, 48, 50, 50, 62, 62, 86, 86, 92, 92, 94, 94, 142, 142, 155, 155, 165, 165, 190, 190, 191, 191, 200, 200, 232, 232, 241, 241, 245, 245, 246, 246, 260, 260, 260, 260, 288, 288, 292, 292, 311, 311, 324, 324, 346, 346, 346, 346, 379, 379, 384, 384, 396, 396, 404, 404, 415, 415, 438, 438, 449, 449, 635, 635, 796, 796, 830, 830, 856, 856, 856, 856, 859, 859, 991, 991, 996, 996, 1059, 1059, 1067, 1067]}}, "density_of_states": {"bin_width_cm-1": 100, "percent_of_modes": [11, 15, 22, 16, 11, 0, 2, 3, 10, 4, 5], "percent_imaginary": 1.0}, "mean_frequency_cm-1": null, "zero_point_energy_meV_per_atom": null, "vibrational_entropy_J_per_K_mol_atoms": null, "isochoric_heat_capacity_J_per_K_mol_atoms": null}, "structure": {"cell": {"a": 11.662, "b": 5.508, "c": 6.874}, "sites": [["Ta", "4c", 0.0589, 0.25, 0.161], ["As", "4c", 0.346, 0.25, 0.9723], ["O", "4a", 0, 0, 0], ["O", "4c", 0.2049, 0.25, 0.0183], ["O", "4c", 0.4142, 0.25, 0.1866], ["O", "8d", 0.1229, 0.0008, 0.3483]], "relaxed_in": "r²SCAN", "starting_structure": "a calculated one from the Materials Project"}, "ground_state": {"method": "r²SCAN", "program": "our DFT code", "energy_above_hull_meV_per_atom": 9, "magnetic_order": "none"}, "notes_on_the_results": {"notes": ["For the interpolation, each force constant, apart from the dipoles' part, which is summed by Ewald's method, is shared among its pair's periodic images, with weights that fall as the seventh power of their distance, and the shares are then adjusted to meet Born and Huang's conditions of rotational invariance and zero stress. That leaves the modes at the superlattice's own wavevectors as they were calculated.", "There are imaginary modes at 4 of the 8 wavevectors that were calculated. The lowest calculated mode is 72i cm⁻¹ at q = (1/2, 0, 1/2). It has 95% of its kinetic energy on O. O moves furthest. So the crystal would distort at 0 K, unless zero-point motion prevents it. Heat can make such a structure stable, which harmonic phonons can't show.", "The sums over the modes don't count as values, since they need every mode to be real. With every imaginary mode, which is 1.0% of all, taken as a real one of the same size, the sums over the zone give a mean frequency of 401 cm⁻¹, a zero-point energy of 74.6 meV per atom, and at 298 K an entropy of 20.8 and a heat capacity of 18.2 J/(K·mol of atoms). The lowest gap in the spectrum runs from 458 to 633 cm⁻¹.", "The dispersion's lines are in the reciprocal axes of the conventional cell, and run from Γ up to the wave that doubles the primitive cell. A point with * is interpolated, which is least sure for the lowest branches, and can make a real mode imaginary, or an imaginary one real. At ζ = 0 the longitudinal modes have their shift for that direction.", "The remaining notes are on the crystal's structure and ground state.", "The crystal lies 9 meV per atom above another structure of this formula, one from our own calculations in space group Cmc2_1."]}, "run_times": {"this_property": ["Our DFT code, r²SCAN single point (28 atoms, 32 k-points): 31 s on 4 vCPUs (AMD EPYC).", "Our DFT code, r²SCAN single point, 112 runs: from 10 s (28 atoms, 32 k-points) to 30 s (56 atoms, 16 k-points) on 16 vCPUs (AMD EPYC), summing to 36 min.", "Our DFT code, r²SCAN DFPT permittivity and Born charges with their ground state (28 atoms, 24 k-points, further k-points of its own for the field's response): 41 s on 16 vCPUs (AMD EPYC).", "phonopy, phonon spectrum and thermal properties from given force constants (28 atoms): 6 s on 4 vCPUs (AMD EPYC).", "phonopy, phonon spectrum and thermal properties from given force constants (28 atoms): 39 s on 1 vCPU (Intel Xeon).", "phonopy, phonon density of states from given force constants (28 atoms): 5 s on 1 vCPU (Intel Xeon).", "phonopy, phonon dispersion from given force constants (28 atoms): 1 s on 1 vCPU (Intel Xeon).", "Together these used 9.8 vCPU-hours."]}}